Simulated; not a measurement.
{"formula": "Er3CuSnS7", "space_group": "P6_3", "property": "point defect", "of": {"defect": "Sb on Sn's site"}, "method": {"name": "HSE06 supercell at one k-point, with the atoms held where r²SCAN left them after a search in PBEsol, and corrected for its size", "program": "VASP 6.6.1, with our DFT code for the band gap and the permittivities, and pydefect 0.10.1 for the correction"}, "notes": ["Charges from +1 to −1 were calculated, in a supercell of 48 atoms whose images lie 9.6 Å apart. There, at one mean-value k-point, away from Γ, VASP relaxed eleven defect structures with PBEsol, and then, with r²SCAN, the best at each charge that the defect held. A relaxation stops, often at its first step in the second functional, once it is predicted to gain under 4 meV more in the first or 8 meV in the second, and that gain is counted. One that runs out of steps may have up to 50 meV left. The size correction (after Kumagai and Oba) uses a static permittivity of 14.8 to 16.1 by axis.", "Only the nearest neighbours are listed, so longer bonds may be left out.", "The remaining notes are on the crystal's structure and ground state.", "Er is calculated as trivalent, with its 4f electrons held in the core, so their moment and levels are left out. Its PAW file is pslibrary's, regenerated with an added f projector that was set by agreement with VASP.", "r²SCAN puts Cu's and Ag's filled d levels too high, so such a compound's gap is typically 0.6 to 1.1 eV too narrow, and can close.", "The ground state's values with spin–orbit coupling are our DFT code's without it, plus the changes that VASP finds in r²SCAN, since our DFT code can't add it with our PAW files that hold 4f electrons in the core."], "caution": "Some of these results are doubtful; see the notes after them.", "structure": {"cell": {"a": 9.634, "c": 6.234}, "sites": [["Er", "6c", 0.1553, 0.3604, 0], ["Cu", "2a", 0, 0, 0.1217], ["Sn", "2b", "1/3", "2/3", 0.4358], ["S", "2b", "1/3", "2/3", 0.8182], ["S", "6c", 0.0817, 0.5592, 0.2521], ["S", "6c", 0.1191, 0.2628, 0.5859]], "relaxed_in": "r²SCAN", "starting_structure": "a calculated one from the Materials Project"}, "values": {"host_band_gap_eV": 2.48, "stable_charges": [1, 0, -1], "transition_levels": [{"charges": "+1/0", "above_valence_band_eV": 1.32, "below_conduction_band_eV": 1.17}, {"charges": "0/-1", "above_valence_band_eV": 1.36, "below_conduction_band_eV": 1.12}]}, "ground_state": {"method": "r²SCAN", "program": "our DFT code", "energy_above_hull_meV_per_atom": 31, "magnetic_order_without_4f_moments": "none"}, "notes_on_the_results": {"notes": ["VASP then ran HSE06 on three of the defect's structures and on the perfect cell, with the atoms held. Those are the states that were stable in r²SCAN or might become so, and the hybrid hasn't tested any other charge. The valence-band top is the perfect cell's highest level, moved by r²SCAN's step from its k-point to the true top, and the gap of 2.5 eV is HSE06's by our DFT code. These values leave out spin–orbit coupling, which narrows the ground state's gap by 0.02 eV. The 4f electrons of Er are held in the core, so any band edge, level or trapping that they would bring is left out.", "As the Fermi level rises through the gap, the defect's charge goes from +1 to 0, then −1. (+1/0) lies 1.32 eV above the valence-band top and 1.17 eV below the conduction-band bottom. (0/−1) lies 1.36 eV above the valence-band top and 1.12 eV below the conduction-band bottom.", "Counting from the valence-band top, the study from r²SCAN's energies, in the same gap, has (+1/0) at 1.23 eV; (0/−1) at 1.39 eV.", "At a charge of +1, it has 4 S at 2.37 Å, where Sn had 4 S at 2.39 Å. At a charge of 0, with one unpaired electron and 49% of the atoms' spin on one S and one Sb, it has 4 S at 2.44 to 2.57 Å, where Sn had 4 S at 2.39 Å. At a charge of −1, it has 4 S at 2.49 to 2.79 Å, where Sn had 4 S at 2.39 Å.", "The charge 0 is stable by only 0.02 eV, which is within this method's error, so it may not be stable at all. HSE06 often makes so wide a gap too narrow, by a few tenths of an eV or, in the widest, by over 2 eV, so levels may lie further from one edge or both than is given, and one just inside the true gap may be missed."], "on_the_method": {"known_error": "Twenty donors' levels were 0.13 eV from measured ones on average, but the eight deeper than 0.1 eV were 0.3 off and the worst 1.2."}}, "run_times": {"this_property": ["Our DFT code, r²SCAN single point (24 atoms, 36 k-points): 29 s on 4 vCPUs (Intel Xeon).", "Our DFT code, HSE06 single point with band energies (24 atoms, 36 k-points, bands at 2 k-points): 4.6 min on 16 vCPUs (AMD EPYC).", "Our DFT code, r²SCAN single point with band energies (24 atoms, 45 k-points, bands at 4 k-points): 57 s on 4 vCPUs (Intel Xeon).", "Our DFT code, r²SCAN DFPT Γ-point phonons, permittivity and Born charges with their ground state (24 atoms, 45 k-points, 288-point k-mesh for the field's response in a reduced basis): 19 min on 16 vCPUs (AMD EPYC).", "pydefect, finite-size charge corrections, 12 runs: 2 to 3 s each on 4 vCPUs, summing to 26 s.", "Its runs, timed or not, include those on the perfect crystal, and the semilocal search for the defect's structures."]}}